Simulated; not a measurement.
{"formula": "MnO", "space_group": "Fm-3m", "property": "altermagnetism and spin splitting", "method": {"name": "r²SCAN+U (U = 1.7 eV on Mn)", "program": "dft", "known_error": "Its classing of a given order agreed with a second analysis for all 137 antiferromagnets in our tests, so it is as sure as the calculated order and structure."}, "notes": ["In the calculated order, spins are opposed in half of the Mn–Mn pairs at 3.14 Å and in all at 4.44 Å. The real crystal's pattern can be another.", "The remaining notes are on the crystal's structure and ground state.", "In our tests on oxides of divalent Mn or Ni, the gap in r²SCAN with a U was mostly too narrow, by up to 1.8 eV.", "r²SCAN+U can choose the wrong magnetic order, or give one to a crystal that really has none."], "caution": "The crystal's structure or ground state is in some doubt; see the notes after the results.", "structure": {"cell": {"a": 4.442}, "sites": [["Mn", "4a", 0, 0, 0], ["O", "4b", 0.5, 0.5, 0.5]], "relaxed_in": "r²SCAN+U (U = 1.7 eV on Mn)", "starting_structure": "a measured one from the Crystallography Open Database"}, "values": {"is_altermagnet": false, "largest_spin_moment_within_a_sphere_μB": 4.25}, "measured": ["Measured: ordered moment 4.55 μB (rhombohedrally distorted rocksalt, antiferromagnetic, for Mn, 7.7 K, neutron powder diffraction).", "Measured: ordered moment 4.58 μB (for Mn).", "Measured: ordered moment 4.79 μB (for Mn)."], "ground_state": {"method": "r²SCAN+U", "program": "dft", "energy_above_hull_meV_per_atom": 0, "magnetic_order": "antiferromagnetic"}, "notes_on_the_results": {"notes": ["It isn't an altermagnet, since a translation takes one spin's atoms to the other's, which makes the two spins' bands the same at every k-point. None of the orders that were searched is one.", "The remaining notes are on the crystal's structure and ground state.", "The lowest calculated mixture of competing phases rests on the fitted energy of Mn, with which that metal's compounds are usually off by 0.1 eV for each of its atoms, and seldom by over 0.3. Alloys and other metal-rich compounds of Mn are left out in r²SCAN+U, and one of them might lower the mixture.", "In its magnetic order, a distortion strains the crystal by up to 1.4%, which is averaged out in the structure that is given."]}}